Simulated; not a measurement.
{"formula": "AgF", "space_group": "Fm-3m", "property": "Raman spectrum", "method": {"name": "harmonic modes at Γ, from force constants by perturbation theory in r²SCAN", "program": "The DFT code, with our own scripts for the modes and their symmetries", "known_error": "In our tests on 8 metals, half of 23 measured Raman lines were met within 2.1%, but three were 13 to 15% off."}, "notes": ["The k-points can move a metal's low modes far: in our tests a denser mesh raised one by half in one metal, and made a large imaginary one real in another.", "Wavevectors q are in the reciprocal axes of the conventional cell.", "The remaining notes are on the crystal's structure and ground state.", "A real form can lie above another if it is made at high pressure or temperature. DFT can also misrank two forms, as r²SCAN puts rutile above anatase, and hcp Co above bcc.", "r²SCAN puts Cu's and Ag's filled d levels too high, so such a compound's gap is typically 1 to 2 eV too narrow, and can close."], "caution": "Some of these results are doubtful; see the notes after them.", "structure": {"cell": {"a": 4.921}, "sites": [["Ag", "4a", 0, 0, 0], ["F", "4b", 0.5, 0.5, 0.5]], "relaxed_in": "r²SCAN", "starting_structure": "a measured one from the Crystallography Open Database"}, "values": {"lines_allowed_by_symmetry": 0, "strongest_line_cm-1": null, "strongest_line_percent_of_area": null, "strongest_line_efficiency_1e-9_per_cm_per_sr": 0, "total_efficiency_1e-9_per_cm_per_sr": 0, "lines": [], "optical_modes_by_where_symmetry_allows_them": {"infrared": "T1u"}}, "ground_state": {"method": "r²SCAN", "program": "dft", "energy_above_hull_meV_per_atom": 20, "magnetic_order": "none"}, "notes_on_the_results": {"notes": ["There is no first-order Raman line. Weaker scattering by pairs of phonons isn't calculated.", "Its harmonic spectrum, by frozen waves, has a mode of 20i cm⁻¹ at q = (1/2, 1/2, 0), so the crystal may distort at 0 K, and all of this is for the undistorted structure.", "The remaining notes are on the crystal's structure and ground state.", "The crystal lies 20 meV per atom above another structure of this formula, one from our own calculations in space group P6_3/mmc."]}, "run_times": {"this_property": ["r²SCAN DFPT Γ-point phonons with their ground state (2 atoms, 19×19×19 k-mesh): 54 s on 16 vCPUs (Intel Xeon)."]}}